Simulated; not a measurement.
{"formula": "Sc5Pd4In", "space_group": "P4/mmm", "property": "relaxed structure and formation energy", "method": {"name": "r²SCAN", "program": "dft", "known_error": "On alloys and other crystals with few anions or none in our tests, it missed measured formation enthalpies by 0.05 eV per atom and volumes by 1.5% on average. Its competing phases and elements may have used any of our builds. Put on one zero, their energies agreed within 0.13 meV per atom in nine of ten, but about one magnetic run in fifty ended in another state."}, "notes": ["A learned potential took the relaxation's first steps, and DFT finished it. No distortion of lower symmetry was looked for, except any that an order of spins or orbitals brings, so the crystal may be unstable against one.", "The hull is built from a list of measured and predicted phases of these elements, in the same method. Most of those were relaxed by a learned potential and then loosely by DFT, which in a few left the potential's cell as it was.", "In our tests the cohesive energies of 22 transition metals missed by 0.4 eV per atom on average, and a compound carries its elements' errors in proportion.", "The states at the Fermi level are averaged over about 0.1 eV.", "A label such as Sc1 counts that element's sites, in the structure's order.", "The formation energy is relative to hcp Sc (ferromagnetic in r²SCAN, unlike the real metal; the moments lower that metal by about 40 meV per Sc atom), fcc Pd (ferromagnetic in r²SCAN, unlike the real metal; the moments lower that metal by about 10 meV per Pd atom) and tetragonal In.", "Our list of phases has no other structure of this formula, so none was compared."], "structure": {"cell": {"a": 3.308, "c": 17.168}, "sites": [["Sc", "1a", 0, 0, 0], ["Sc", "2g", 0, 0, 0.1913], ["Sc", "2g", 0, 0, 0.3811], ["Pd", "2h", 0.5, 0.5, 0.0955], ["Pd", "2h", 0.5, 0.5, 0.288], ["In", "1d", 0.5, 0.5, 0.5]], "relaxed_in": "r²SCAN", "before_relaxation": {"source": "a calculated one from the Alexandria database", "space_group": "P4/mmm", "cell": {"a": 3.342, "c": 17.058}, "sites": [["Sc", "1a", 0, 0, 0], ["Sc", "2g", 0, 0, 0.1923], ["Sc", "2g", 0, 0, 0.3825], ["Pd", "2h", 0.5, 0.5, 0.0961], ["Pd", "2h", 0.5, 0.5, 0.2902], ["In", "1d", 0.5, 0.5, 0.5]]}}, "values": {"formation_energy_eV_per_atom": -0.834, "energy_above_hull_meV_per_atom": 13, "cohesive_energy_eV_per_atom": 4.73, "band_gap_eV": 0.0, "states_at_fermi_level_per_eV_per_atom": 0.61, "unenhanced_sommerfeld_coefficient_mJ_per_K2_per_mol_of_atoms": 1.43, "density_g_per_cm3": 6.77, "volume_Å3_per_atom": 18.78, "magnetic_order": "none", "dimensions_of_bonding": 3, "is_polar": false, "nearest_neighbours_Å": {"Sc–Pd": 2.83, "Sc–In": 3.1}, "neighbours": {"Sc1": "8 Pd at 2.86 Å and 6 Sc (2 at 3.28 and 4 at 3.31 Å)", "Sc2": "8 Pd (4 at 2.86 and 4 at 2.87 Å) and 6 Sc (1 at 3.26, 1 at 3.28 and 4 at 3.31 Å)", "Sc3": "4 Pd at 2.83 Å, 4 In at 3.10 Å and 5 Sc (1 at 3.26 and 4 at 3.31 Å)", "Pd1": "8 Sc at 2.86 Å and 6 Pd (1 at 3.28 and 5 at 3.31 Å)", "Pd2": "8 Sc (4 at 2.83 and 4 at 2.87 Å) and 5 Pd at 3.31 Å", "In": "8 Sc at 3.10 Å and 4 In at 3.31 Å"}, "shortest_distances_of_other_pairs_Å": {"Pd–In": 3.64}, "lowest_mixture_of_other_formulas": [{"formula": "ScPd", "space_group": "Pm-3m", "share_of_atoms": 0.72, "formation_energy_eV_per_atom": -0.908, "structure_is_from": "the Materials Project"}, {"formula": "Sc5Pd2In4", "space_group": "Pbam", "share_of_atoms": 0.22, "formation_energy_eV_per_atom": -0.746, "structure_is_by_analogy": true}, {"formula": "Sc2In", "space_group": "P6_3/mmc", "share_of_atoms": 0.06, "formation_energy_eV_per_atom": -0.477, "structure_is_from": "the Materials Project"}], "energy_above_that_mixture_meV_per_atom": 13}, "notes_on_the_results": {"notes": ["The relaxed crystal is itself among the listed phases, one from Alexandria.", "No lower state came from starting with parallel or opposed spins."]}, "run_times": {"relaxation_and_ground_state": ["The learned potential PET-MAD, first guess at the structure, which DFT may not use (10 atoms): 12 s on 4 vCPUs (AMD EPYC).", "r²SCAN single point, 12 runs: from 8 s (10 atoms, 162 k-points, light settings) to 32 s (20 atoms, 81 k-points, spin-polarised, light settings) on 4 vCPUs (AMD EPYC), summing to 3.5 min.", "r²SCAN single point (20 atoms, 98 k-points, spin-polarised, light settings): 8 s on 16 vCPUs (AMD EPYC).", "r²SCAN relaxation (10 atoms, 256 k-points, 6 steps): 11 s on 16 vCPUs (AMD EPYC).", "r²SCAN single point with band energies (10 atoms, 288 k-points, bands at 141 k-points): 10 s on 16 vCPUs (AMD EPYC).", "Together these used 22 vCPU-minutes."]}}